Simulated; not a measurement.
{"formula": "K3Sc3HfS8", "space_group": "R-3m", "property": "electric field gradients and quadrupole couplings", "method": {"name": "r²SCAN", "program": "dft", "known_error": "In our tests on 74 crystals, 83 quadrupole couplings of various elements lay typically 10% from the measured ones, and within 25% four times in five, though small ones can be far off."}, "notes": ["The gradients are for atoms at rest. Vzz is the tensor's principal value of largest size. A coupling is the size of eQVzz/h, for the isotope's tabulated quadrupole moment Q (Stone, IAEA, INDC(NDS)-0833, 2021). A site's number counts its element's sites in the structure's order.", "Spin–orbit coupling is left out, which can move the gradients at and beside Hf. In our tests it moved some heavy elements' by next to nothing, and Bi's in Bi₂Se₃ by over half.", "The remaining notes are on the crystal's structure and ground state.", "The gap in r²SCAN is typically 20 to 30% too narrow, by our tests."], "caution": "Some of these results are doubtful; see the notes after them.", "values": {"sites": {"K": {"Vzz_1e21_V_per_m2": -2.6, "asymmetry": 0.49, "isotope": "39K", "quadrupole_coupling_size_MHz": 3.79, "highest_NQR_line_MHz": 1.97}, "Sc": {"Vzz_1e21_V_per_m2": -0.45, "asymmetry": 0.9, "Vzz_axis": "towards a neighbouring S", "isotope": "45Sc", "quadrupole_coupling_size_MHz": 2.39, "highest_NQR_line_MHz": 0.467}, "Hf": {"Vzz_1e21_V_per_m2": 2.64, "asymmetry": 0.0, "isotope": "177Hf", "quadrupole_coupling_size_MHz": 215, "highest_NQR_line_MHz": 46.1}, "S1": {"Vzz_1e21_V_per_m2": 0.135, "asymmetry": 0.0, "isotope": "33S", "quadrupole_coupling_size_MHz": 0.226, "highest_NQR_line_MHz": 0.113}, "S2": {"Vzz_1e21_V_per_m2": 0.78, "asymmetry": 0.55, "isotope": "33S", "quadrupole_coupling_size_MHz": 1.31, "highest_NQR_line_MHz": 0.687}}}, "structure": {"cell": {"a": 7.529, "c": 22.228}, "sites": [["K", "9d", 0.5, 0, 0.5], ["Sc", "9e", 0.5, 0, 0], ["Hf", "3a", 0, 0, 0], ["S", "6c", 0, 0, 0.2698], ["S", "18h", 0.1644, 0.8356, 0.0634]], "relaxed_in": "r²SCAN", "starting_structure": "a calculated one from the Alexandria database"}, "ground_state": {"method": "r²SCAN", "program": "dft", "energy_above_hull_meV_per_atom": 1, "magnetic_order": "none"}, "notes_on_the_results": {"notes": ["Where the asymmetry is near 1, Vzz's sign and axis say little."]}, "run_times": {"this_property": ["r²SCAN single point with electric field gradients (15 atoms, 100 k-points): 9 s on 4 vCPUs (AMD EPYC)."]}}